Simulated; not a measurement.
{"formula": "FeCoAlB2", "space_group": "Amm2", "property": "plasma frequency and Fermi velocity", "method": {"name": "r²SCAN", "program": "The DFT code and BoltzTraP2 26.3.1", "known_error": "In our tests on 28 metals, its plasma frequencies missed the measured ones by 13% in the median and were mostly too high, most of all in the magnets Fe and FeSn, at 1.7 and 2.6 times the measured."}, "notes": ["BoltzTraP2 interpolated the bands from 675 irreducible k-points. The sums over the Fermi surface are at 300 K, without spin–orbit coupling. The plasma frequency is Drude's, unscreened. All electrons are taken to have one mean free path λ, which isn't calculated. Correlations that make electrons heavier are left out.", "These are the figures of the magnetic order that is given, and can change much with that order.", "The remaining notes are on the crystal's structure and ground state.", "r²SCAN puts the magnetic metals Cr, Fe and Co too low in energy beside many of their compounds, so one that has been made can seem unstable, most of all where that element is among its competing phases.", "r²SCAN can give a metal moments that are too large, or that the real one lacks, and can choose the wrong order."], "values": {"plasma_frequency_eV": 3.61, "rms_fermi_velocity_1e5_m_per_s": 3.14, "resistivity_times_mean_free_path_1e-16_ohm_m2": 15.9, "lowest_plasma_frequency_eV": 2.45, "highest_plasma_frequency_eV": 4.14, "resistivity_times_mean_free_path_along_best_axis_1e-16_ohm_m2": 12.3, "resistivity_times_mean_free_path_along_worst_axis_1e-16_ohm_m2": 35.0, "spin_polarisation_of_current_percent": 64}, "structure": {"cell": {"a": 2.784, "b": 2.943, "c": 10.926}, "sites": [["Fe", "2a", 0, 0, 0], ["Co", "2a", 0, 0, 0.2906], ["Al", "2b", 0.5, 0, 0.6461], ["B", "2b", 0.5, 0, 0.4404], ["B", "2b", 0.5, 0, 0.8532]], "relaxed_in": "r²SCAN", "starting_structure": "a calculated one from the Open Quantum Materials Database"}, "ground_state": {"method": "r²SCAN", "program": "dft", "energy_above_hull_meV_per_atom": 53, "magnetic_order": "ferromagnetic"}, "notes_on_the_results": {"notes": ["The plasma frequency is 4.14 eV along a, 3.99 along b and 2.45 along c, with a root mean square of 3.61.", "The resistivity times λ is 12.3 × 10⁻¹⁶ Ω m² along b, 12.8 along a and 35.0 along c, with a harmonic mean of 15.9.", "The mean plasma frequency is 3.26 eV for the majority spin and 1.54 eV for the minority spin, which add in squares. In these sums the two spins have 0.10 and 0.35 states per eV and atom, with root-mean-square velocities of 6.08 and 1.52 × 10⁵ m/s. With one relaxation time, the current's spin polarisation is 64%, in favour of the majority spin."]}, "run_times": {"this_property": ["r²SCAN single point with band energies, 3 runs (5 atoms, 1,872 k-points, spin-polarised): from 9 s (bands at 290 k-points) to 15 s (bands at 675 k-points) on 16 vCPUs (AMD EPYC), summing to 38 s.", "BoltzTraP2, band interpolation and Boltzmann transport, 2 runs (5 atoms, 6 bands): 9 s (675 irreducible k-points) and 10 s (290 irreducible k-points) on 4 vCPUs (AMD EPYC).", "Together these used 11 vCPU-minutes."]}}